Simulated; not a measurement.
{"formula": "CsOH·3H2O", "space_group": "P2_1/c", "property": "lattice thermal conductivity", "of": {"temperature_K": 600}, "method": {"name": "the phonons' Boltzmann equation with three-phonon, four-phonon and isotope scattering, and wave-like tunnelling between branches, on forces from r²SCAN+rVV10", "program": "The DFT code, phono3py 4.13 and FourPhonon 1.3, with our own scripts for the force constants", "known_error": "In our tests near 300 K, some in PBEsol, crystals that were too anharmonic for this method or had imaginary modes came out at 0.3 to 4 times the measured value."}, "notes": ["An element's sites are numbered in the order in which the structure lists them.", "Wavevectors q are in the reciprocal axes of the conventional cell.", "The remaining notes are on the crystal's structure and ground state.", "The gap in r²SCAN+rVV10 is typically 20 to 30% too narrow, by our tests."], "caution": "Some of these results are doubtful; see the notes after them.", "values": {"conductivity_W_per_m_K": null}, "structure": {"cell": {"a": 8.597, "b": 5.923, "c": 12.125, "beta": 127.78}, "sites": [["Cs", "4e", 0.1822, 0.1578, 0.2428], ["O", "4e", 0.002, 0.7067, 0.0973], ["O", "4e", 0.2696, 0.6281, 0.4361], ["O", "4e", 0.3042, 0.5345, 0.111], ["O", "4e", 0.4957, 0.1831, 0.1369], ["H", "4e", 0.1129, 0.1207, 0.4807], ["H", "4e", 0.1152, 0.6448, 0.1048], ["H", "4e", 0.3013, 0.6491, 0.0518], ["H", "4e", 0.3419, 0.5129, 0.5102], ["H", "4e", 0.3532, 0.6577, 0.4073], ["H", "4e", 0.4294, 0.6295, 0.263], ["H", "4e", 0.4235, 0.1724, 0.6268]], "relaxed_in": "r²SCAN+rVV10", "starting_structure": "a measured one from the Crystallography Open Database"}, "ground_state": {"method": "r²SCAN+rVV10", "program": "dft", "energy_above_hull_meV_per_atom": 0, "magnetic_order": "none"}, "notes_on_the_results": {"notes": ["The conductivity isn't settled, since in displacements as large as thermal motion's at 600 K the cubic forces are 33.2% of the harmonic ones, and we trust force constants of the lattice at rest only up to 30%. The fitted force constants give no imaginary phonon.", "Its phonons' widths are on average 75.3% of their frequencies, counting none as over 100%, where we trust this perturbation theory only up to 8%. Without four-phonon scattering, whose calculated rates are unsure once they are so high, the mean width would be 19.3%. Much of the heat would pass by tunnelling between modes, which this method overestimates in a crystal of weakly bound layers, chains or molecules. The solution itself came to 5.53 W/(m K), as a mean over directions. That and the figures below may be far off, and count as no values. In our tests, crystals that were too anharmonic mostly came out at 0.4 to 0.9 times their measured conductivities, but CuI at 4 times. The force constants were fitted to the forces in 70 randomly displaced supercells, with Born charges found by perturbation theory with r²SCAN.", "By direction, the solution came to 5.59 W/(m K) along a, 5.16 along b and 6.21 along c, and its principal values are 5.16, 5.23 and 6.21. The lowest lies along b. The lowest isn't settled, since much of it is tunnelling between modes, which this method overestimates across weakly bound layers or chains. The middle principal value, 5.23, may be too high, since 100% of it is tunnelling between modes, which this method overestimates across weakly bound chains or molecules.", "The heat capacity is 2.65 MJ/(m³ K). In displacements as large as classical thermal motion's, the cubic forces are 33% of the harmonic ones. The strongest bonds set that figure, which says little of a loosely held atom. Over all the modes, most of which carry little heat, the phonons' widths are on average 75.3% of their frequencies, and would be 19.3% without four-phonon scattering. Four-phonon collisions make 64% of the scattering of those that carry the heat.", "Half of the heat is carried by phonons below 57 cm⁻¹, and nine tenths below 368, in a spectrum that reaches 3529 and whose widest gap runs from 1741 to 2550. Half is carried by free paths of over 0.07 nm, in modes that hold 5.2% of the heat capacity. Half is carried by phonons that are faster than 1.0 km/s, and half by those that live longer than 0.08 ps. These medians follow whichever modes still carry the heat, so more scattering can raise them.", "By frequency, in steps of 50 cm⁻¹ from zero, the shares of the heat are 48, 7, 5, 6, 6, 7, 8, 4 and 5%, with 5% above 450. By branch, counted from the lowest at each wavevector, the first 6 carry 11, 18, 9, 3, 2 and 1%, and the other 138 together 57%.", "These are the 8 modes with the largest shares of the heat on this mesh of 105 wavevectors, each with its number of equivalent wavevectors, its frequency, speed and lifetime, and their joint share: branch 2 at q = (1/5, 0, 0), ×2, 15 cm⁻¹, 1.5 km/s, 1.3 ps, 5.2%; branch 2 at q = (0, 1/7, 0), ×2, 14 cm⁻¹, 1.5 km/s, 0.97 ps, 3.1%; branch 2 at q = (1/5, 1/7, 0), ×4, 17 cm⁻¹, 1.4 km/s, 0.44 ps, 2.2%; branch 2 at q = (1/5, 1/7, −1/3), ×4, 18 cm⁻¹, 1.3 km/s, 0.50 ps, 2.2%; branch 3 at q = (1/5, 0, −1/3), ×2, 28 cm⁻¹, 2.2 km/s, 0.23 ps, 1.8%; branch 3 at q = (0, 1/7, 0), ×2, 26 cm⁻¹, 2.7 km/s, 0.17 ps, 1.7%; branch 1 at q = (0, 1/7, 1/3), ×4, 15 cm⁻¹, 1.2 km/s, 0.36 ps, 1.3%; branch 2 at q = (1/5, 0, −1/3), ×2, 12 cm⁻¹, 1.3 km/s, 0.48 ps, 1.3%. The modes nearest Γ also stand for the longer waves that the mesh misses, so their shares, and those of the lowest frequencies, depend on the mesh. The four-phonon rates are sampled at random, so the lifetime and share of a mode that is scattered mostly that way can be far off.", "It would be 1% higher without four-phonon scattering, the same with one isotope of each element, and the same by relaxation times, which treat every collision as resisting the flow. Tunnelling between modes gives 100% of it, or 5.5 W/(m K), which is left out of the shares of the heat above. In grains of 100 nm, whose walls scatter every phonon, it is 5.53 W/(m K), or 100% as much. That includes 5.5 W/(m K) of tunnelling, which was calculated again with the walls' scattering added to the modes' widths. Of the heat in those grains, tunnelling aside, half is carried below 59 cm⁻¹ and nine tenths below 368, and the lowest three branches carry 37%. Tunnelling isn't calculated again for the mean values without four-phonon scattering and with one isotope of each element, but is held at 5.5 W/(m K).", "By the fitted force constants, the lowest optical mode at Γ is 33 cm⁻¹, with 59% of its kinetic energy on Cs and 37% on O (15% on O4); and the lowest mode of the waves that double the cell, at q = (1/2, 0, 1/2), is 19 cm⁻¹, with 64% of its kinetic energy on Cs and 33% on O (10% on O2). Under 40 cm⁻¹ the fit can be off by tens of cm⁻¹, and can hide a weak instability. A mode can be low because its atoms are heavy, so these shares needn't show which atom is held most loosely.", "At 600 K its phonons are strongly damped. Heat then also shifts their frequencies, which is left out, and can change the value by a third or more. The widths and the four-phonon share may be too high, and the conductivity too low, since the crystal has stiff bonds, with phonons up to 3529 cm⁻¹, and where such bonds swing, as in a molecular ion, this method can overstate four-phonon scattering. Hydrogen's zero-point motion is large, and its effect on the force constants is left out. In our test, r²SCAN gave LiH 1.5 times its measured conductivity, and NaH 3 times a pressed pellet's.", "In its harmonic spectrum, by frozen waves, a mode at Γ or on the zone's boundary is too soft, beside the calculation's noise, to be sure of its frequency or that it's real.", "The remaining notes are on the crystal's structure and ground state.", "Its volume ends 6% smaller than in the measured structure from which it began. The calculation leaves out thermal and zero-point expansion."]}, "run_times": {"this_property": ["Drawing of randomly displaced supercells: 9 s on 4 vCPUs (Intel Xeon).", "r²SCAN+rVV10 single point, 74 runs: from 7 s (144 atoms, 2 k-points) to 77 s (240 atoms, 4 k-points) on 16 vCPUs (Intel Xeon), summing to 33 min.", "r²SCAN DFPT permittivity and Born charges with their ground state (48 atoms, 24 k-points, further k-points of its own for the field's response): 58 s on 16 vCPUs (Intel Xeon).", "phono3py and FourPhonon, phonon Boltzmann transport with three-phonon scattering and randomly sampled four-phonon processes, after a fit of force constants to given forces (48 atoms, 105 three-phonon q-points): 20 min on 16 vCPUs (Intel Xeon).", "Together these used 14 vCPU-hours."]}}